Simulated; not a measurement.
{"formula": "Sc6O", "space_group": "P-31m", "property": "relaxed structure and formation energy", "method": {"name": "r²SCAN", "program": "dft", "known_error": "On alloys and other crystals with few anions or none in our tests, it missed measured formation enthalpies by 0.05 eV per atom and volumes by 1.5% on average. Its competing phases and elements may have used one too. Put on one zero, their energies agreed within 0.13 meV per atom in nine of ten, but about one magnetic run in fifty ended in another state."}, "notes": ["A learned potential took the relaxation's first steps, and DFT finished it. No distortion of lower symmetry was looked for, except any that an order of spins or orbitals brings, so the crystal may be unstable against one.", "The hull is built from a list of measured and predicted phases of these elements, in the same method. Most of those were relaxed by a learned potential and then loosely by DFT, which in a few left the potential's cell as it was.", "In our tests the cohesive energies of 22 transition metals missed by 0.4 eV per atom on average, and a compound carries its elements' errors in proportion.", "The states at the Fermi level are averaged over about 0.1 eV.", "The formation energy is relative to hcp Sc (ferromagnetic in r²SCAN, unlike the real metal; the moments lower it by about 40 meV per atom) and O₂ molecules.", "Our list of phases has no other structure of this formula, so none was compared.", "r²SCAN can give a metal moments that are too large, or that the real one lacks, and can choose the wrong order."], "values": {"formation_energy_eV_per_atom": -0.902, "energy_above_hull_meV_per_atom": 17, "cohesive_energy_eV_per_atom": 4.76, "band_gap_eV": 0.0, "states_at_fermi_level_per_eV_per_atom": 0.78, "unenhanced_sommerfeld_coefficient_mJ_per_K2_per_mol_of_atoms": 1.85, "density_g_per_cm3": 3.24, "volume_Å3_per_atom": 20.9, "magnetic_order": "antiferromagnetic", "kind_of_order_is_decided_in_this_method": true, "net_moment_μB_per_formula_unit": 0.0, "dimensions_of_bonding": 3, "is_polar": false, "nearest_neighbours_Å": {"Sc–O": 2.25}, "neighbours": {"Sc": "1 O at 2.25 Å and 12 Sc at 3.16 to 3.32 Å", "O": "6 Sc at 2.25 Å [OSc₆ octahedron]"}, "lowest_mixture_of_other_formulas": [{"formula": "Sc", "share_of_atoms": 0.762}, {"formula": "Sc2O3", "space_group": "Ia-3", "share_of_atoms": 0.238, "formation_energy_eV_per_atom": -3.857, "structure_is_from": "the Materials Project"}], "energy_above_that_mixture_meV_per_atom": 17}, "structure": {"cell": {"a": 5.653, "c": 5.287}, "sites": [["Sc", "6k", 0.3229, 0, 0.2492], ["O", "1a", 0, 0, 0]], "relaxed_in": "r²SCAN", "before_relaxation": {"source": "a calculated one, made by putting other elements into a structure from the Materials Project or the Crystallography Open Database and relaxing it with the learned potential PET-OMat", "space_group": "P-31m", "cell": {"a": 5.696, "c": 5.186}, "sites": [["Sc", "6k", 0.3236, 0, 0.2452], ["O", "1a", 0, 0, 0]]}}, "run_times": {"relaxation_and_ground_state": ["r²SCAN single point, 8 runs: from 4 s (7 atoms, 7×7×7 k-mesh, light settings) to 20 s (7 atoms, 7×7×7 k-mesh, spin-polarised, light settings) on 4 vCPUs (AMD EPYC), summing to 96 s.", "r²SCAN single point, 8 runs (spin-polarised): from 10 s to 39 s (both of those: 7 atoms, 7×7×7 k-mesh, light settings) on 16 vCPUs, summing to 3.1 min.", "r²SCAN relaxation, 2 runs (spin-polarised, 5 steps): 9 s (7 atoms, 7×7×7 k-mesh) and 27 s (14 atoms, 384 k-points) on 16 vCPUs (AMD EPYC).", "r²SCAN single point (7 atoms, 7×7×7 k-mesh, spin-polarised, light settings): 51 s on 16 vCPUs (AMD EPYC).", "r²SCAN single point with band energies (14 atoms, 384 k-points, bands at 123 k-points, spin-polarised): 22 s on 16 vCPUs (AMD EPYC).", "Together these used 85 vCPU-minutes."]}}